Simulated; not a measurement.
{"formula": "Li2ZrI6", "space_group": "R-3", "property": "band gap", "method": {"name": "HSE06, without phonons or spin–orbit coupling, but for the values that name the coupling", "program": "dft", "known_error": "In our tests on 150 semiconductors to which it gave 1 to 4 eV, HSE06 missed the measured gap by 0.3 eV on average, and was up to about 1 eV too narrow in ionic ones."}, "notes": ["The change that spin–orbit coupling makes to the gap is from HSE06 made self-consistent with it.", "In our tests on 16 gaps under 4 eV, HSE06 with the coupling was 0.2 eV narrower than measured on average, and it can be 1 eV narrower in an ionic crystal.", "Coordinates of k are in the reciprocal axes of the conventional cell."], "structure": {"cell": {"a": 7.209, "c": 20.374}, "sites": [["Li", "6c", 0, 0, 0.3328], ["Zr", "3a", 0, 0, 0], ["I", "18f", 0.0016, 0.3243, 0.0822]], "relaxed_in": "r²SCAN+rVV10", "starting_structure": "a calculated one, made by putting other elements into a structure from the Materials Project or the Crystallography Open Database and relaxing it with the learned potential PET-OMat"}, "values": {"band_gap_eV": 2.56, "gap_type": "indirect", "valence_top_at": "Γ", "conduction_bottom_at": "zone-boundary point k = (0.5, 0, 0.5)", "least_direct_gap_eV": 2.63, "least_direct_gap_at": "Γ", "band_gap_with_spin_orbit_eV": 2.19, "least_direct_gap_with_spin_orbit_eV": 2.26}, "ground_state": {"method": "r²SCAN+rVV10", "program": "dft", "energy_above_hull_meV_per_atom": 0, "band_gap_eV": 2.0, "band_gap_with_spin_orbit_eV": 1.66, "magnetic_order": "none"}, "run_times": {"this_property": ["HSE06 single point with band energies, 2 runs (9 atoms): 18 s (16 k-points, bands at 1 k-point) and 29 s (50 k-points, bands at 2 k-points) on 16 vCPUs (AMD EPYC).", "HSE06+SOC single point with band energies (9 atoms, 16 k-points, bands at 1 k-point): 69 s on 16 vCPUs (AMD EPYC).", "Together these used 31 vCPU-minutes."]}}